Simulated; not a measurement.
{"property": "adsorption energy", "adsorbate": "Ti(OiPr)4", "adsorbate_name": "tetraisopropoxotitanium", "adsorbate_formula": "C12H28O4Ti", "surface": "bare Cu₂O(111)", "series": ["Adsorption of compounds of Ti on bare Cu₂O(111), changing the ligands", "Adsorption of Ti(OiPr)4 on bare oxides, changing the oxide"], "definition": "The energy of the slab with one adsorbate, less those of the relaxed clean slab and the free adsorbate, so that a negative one means binding. It has no zero-point, thermal or spin–orbit term.", "method": "Plane-wave PAW DFT, with a dipole correction and Gaussian smearing of 0.01 eV, extrapolated to none. r²SCAN+rVV10 relaxed the slabs at a cutoff of 570 eV with the Γ point. rev-vdW-DF2, RPBE-D3, HSE06-D3 and ωB97M-V are self-consistent single points on those structures, at 510 eV (570 for ωB97M-V). D3 is the dftd3 library's, with zero damping for RPBE and Becke–Johnson damping for HSE06. The free adsorbate is in a box, at Γ, relaxed from a conformer that the learned potential OrbMol chose. The DFT code's cutoffs are the middle of a smooth edge, and its single points have its search for lower electronic states. The slab's runs have no spin, and that with the adsorbate was tested for a magnetic state.", "slab": "The slab was cut from the bulk crystal, with 4 trilayers, of which the lowest 2 are held. Its back is bare and relaxed. Its cell has 32 O and 64 Cu, and one adsorbate on one side, which is 0.81 per nm².", "search": "The learned potential PET-MAD with D3 and another learned potential proposed poses from 240 starts and 48 further moves. DFT took a few steps in 10 trials, and went on to relax 4. The search was for the whole molecule, and didn't look for its reactions, whose products may lie much lower. Starts were put in contact, so a barrier may lie between the gas and a structure here.", "known_errors": "Against 25 measured energies of small molecules on bare MgO, TiO₂ and ZnO, r²SCAN+rVV10 passed our check. It missed them by 0.12 eV on average (20% of their mean), always binding too strongly, and changes between like cases by 0.08 eV (23%). The other methods' errors in the energies were 9% in rev-vdW-DF2, 17% in RPBE-D3, 24% in HSE06-D3 and 19% in ωB97M-V. None of those adsorbates had Ti, so this case counts as unchecked. In 76 adsorptions of molecules on silicon and, less often, its oxide and nitride, mostly weak ones, the mean differences from our values corrected to CCSD(T) were 8% (0.05 eV) for r²SCAN+rVV10, 10% for rev-vdW-DF2, 12% for ωB97M-V, 15% for RPBE-D3 and 17% for HSE06-D3. In 70 random cases, two searches that were at least as thorough as this one differed by over 0.05 eV in five (by up to 1.2 eV, or about 50%), and in a sixth only one of them found a minimum with the molecule whole. So a lower structure is missed in a few per cent or more. In 25 cases, 1.3 to 2 times the area moved the energy by 0.02 eV on average (1%), and 0.19 at most. In 27 cases on nine crystalline faces, a slab half as thick again moved it by 0.01 eV on average (1%) and 0.08 at most, but on rutile TiO₂(110) the thickness moved it by up to 0.3 eV (12%).", "notes": ["This is the stoichiometric face, whose singly bonded Cu have sunk sideways, 1.6 Å from their sites, and move easily. A face without them may be more stable, and wasn't tried.", "Relaxed again without the adsorbate, the slab ended 0.12 eV below its first form in r²SCAN+rVV10, and the energies count from that lower one. The search was then made again on the lowered slab, and its counts are of that second one."], "adsorption_energy_eV": {"r²SCAN+rVV10": -3.44, "rev-vdW-DF2": -2.77, "RPBE-D3": -3.29, "HSE06-D3": -3.78, "ωB97M-V": -3.74}, "agreement": "The 5 functionals agree on the sign. They span 1.01 eV, or 29% of r²SCAN+rVV10's value.", "log10_of_the_desorption_rate_per_s": {"about": "Only an estimate, which takes the binding energy for the barrier. Its prefactor of 1e16 per second is assumed, and could be off by two or three powers of ten. Each 0.1 eV of error in the energy is about another, and r²SCAN+rVV10 mostly binds too strongly, so the true rate is probably higher, and may lie outside the range. A reaction may come first.", "150 °C": {"r²SCAN+rVV10": -25, "range_over_the_functionals": [-29, -17]}, "300 °C": {"r²SCAN+rVV10": -14, "range_over_the_functionals": [-17, -8]}}, "in_r²SCAN+rVV10": {"geometry": {"about": "A bond here is a distance within 0.4 Å of the sum of two covalent radii, or 0.3 Å with H.", "binding": "Its Ti is bonded to 1 O of the surface; 2 of its O are each bonded to 1 Cu of the surface.", "bonds_to_the_surface": {"adsorbate Ti (which had bonds to 4 O) to surface O (which had bonds to 3 Cu)": {"ang": [1.98], "bond_index_ICOBI": [0.55]}, "adsorbate O (which had bonds to 1 C and 1 Ti) to surface Cu (which had bonds to 1 O)": {"ang": [1.88, 1.9], "bond_index_ICOBI": [0.32, 0.32]}}, "height_of_its_lowest_O_over_the_outermost_O_ang": 1.14, "its_most_changed_bonds_free_and_adsorbed_ang": {"Ti–O": [[1.806, 2.055], [1.814, 2.028], [1.801, 1.806], [1.796, 1.799]], "C–O": [[1.413, 1.456], [1.413, 1.447], [1.41, 1.428], [1.412, 1.413]]}, "largest_move_in_the_slab_but_for_H_ang": {"Cu": 1.22}, "shortest_distance_to_its_periodic_images_ang": 3.36}, "parts_of_the_energy_eV": {"straining_the_slab": 1.02, "straining_the_adsorbate": 1.99, "between_its_periodic_images_without_the_slab": -0.07, "joining_the_two_in_those_shapes": -6.38}, "rVV10's_term_within_the_whole_eV": -1.23, "bader_charges_e": {"net_on_the_adsorbate's_atoms": -0.05, "at_its_closest_bonds_before_and_after": {"adsorbate Ti (which had bonds to 4 O)": [2.27, 2.27], "surface O (which had bonds to 3 Cu)": [-1.07, -1.17], "adsorbate O (which had bonds to 1 C and 1 Ti)": [-1.16, -1.16], "surface Cu (which had bonds to 1 O)": [0.33, 0.59]}}, "dipole_of_the_free_adsorbate_debye": 1.78, "shift_of_the_vacuum_level_on_adsorption_eV": -0.9, "other_relaxed_structures": [{"binding": "Its Ti is bonded to 1 O of the surface; 2 of its O are each bonded to 1 Cu of the surface.", "closest_bonds": ["adsorbate Ti (which had bonds to 4 O) to surface O (which had bonds to 3 Cu), 2.00 Å", "adsorbate O (which had bonds to 1 C and 1 Ti) to surface Cu (which had bonds to 1 O), 1.88 Å"], "energy_from_the_same_zero_eV": -3.33}, {"binding": "Its Ti is bonded to 1 O of the surface; 2 of its O are each bonded to 1 Cu of the surface; 1 of its H is bonded to 1 Cu of the surface; 1 of its C is bonded to 1 Cu of the surface.", "closest_bonds": ["adsorbate Ti (which had bonds to 4 O) to surface O (which had bonds to 3 Cu), 1.99 Å", "adsorbate O (which had bonds to 1 C and 1 Ti) to surface Cu (which had bonds to 1 O), 1.89 Å"], "energy_from_the_same_zero_eV": -3.33}], "structure": {"about": "In Å, from the slab's nearest atom, with z along the outward normal.", "cell_ang": [[11.965, 0.0, 0.0], [-5.982, 10.362, 0.0], [0.0, 0.0, 33.0]], "adsorbate": ["Ti 0.61 2.37 2.33", "C -2.97 3.09 4.25", "C -2.17 3.30 2.98", "C -2.36 4.70 2.44", "O -0.79 3.05 3.24", "H -2.86 2.07 4.63", "H -2.64 3.79 5.02", "H -4.03 3.27 4.05", "H -2.51 2.58 2.21", "H -2.13 5.46 3.19", "H -1.71 4.88 1.57", "H -3.40 4.84 2.12", "C 3.97 1.10 3.02", "C 2.97 1.31 4.13", "C 3.49 2.24 5.22", "O 1.74 1.81 3.62", "H 3.58 0.40 2.28", "H 4.19 2.05 2.51", "H 4.91 0.70 3.41", "H 2.75 0.34 4.59", "H 2.71 2.46 5.95", "H 4.33 1.76 5.73", "H 3.85 3.18 4.79", "C 1.22 5.99 3.18", "C 2.19 4.83 3.06", "C 3.62 5.30 2.91", "O 1.82 3.99 1.94", "H 1.44 6.58 4.07", "H 1.30 6.65 2.31", "H 0.19 5.63 3.25", "H 2.10 4.20 3.95", "H 3.70 5.99 2.05", "H 4.31 4.47 2.73", "H 3.94 5.84 3.80", "C -1.58 -0.20 3.51", "C -0.42 -0.61 2.63", "C 0.73 -1.21 3.42", "O 0.01 0.51 1.81", "H -1.95 -1.06 4.06", "H -2.40 0.19 2.90", "H -1.26 0.57 4.22", "H -0.78 -1.37 1.92", "H 0.42 -2.18 3.82", "H 1.61 -1.36 2.79", "H 0.99 -0.56 4.26"], "nearest_atoms_of_the_slab": ["Cu 0.00 0.00 0.00", "Cu 2.48 4.45 0.23", "O 0.03 2.78 0.48", "Cu -0.07 4.51 -0.19", "Cu 1.18 7.46 0.02", "O 2.85 -2.18 0.79", "Cu -3.86 5.24 -0.32", "Cu 3.11 -0.57 0.01", "Cu -1.97 -2.59 -0.06", "Cu -1.58 2.18 -0.20", "Cu 4.57 2.46 -0.05", "O 5.80 3.52 0.75", "O 2.52 8.48 0.66", "O 3.23 1.23 -0.39", "Cu -1.73 7.30 0.09", "O -0.24 6.34 -0.38", "Cu 1.57 2.07 -0.35", "O -3.32 1.59 -0.39", "Cu 5.75 5.18 0.10", "Cu 1.32 -2.81 0.06", "O -0.36 -3.41 -0.39", "Cu -3.44 -0.21 -0.02", "Cu -4.73 2.72 0.00", "Cu 5.59 -1.05 -0.29", "O -2.89 4.82 -1.88", "O -0.07 -0.39 -1.80", "O 2.95 4.92 -1.52"]}}, "orbital_levels_from_the_vacuum_eV": {"about": "A thin slab's edges differ from a thick crystal's, and may be those of either face. An empty level within 1.2 eV of the vacuum is left out.", "r²SCAN+rVV10": {"free_adsorbate": {"highest_filled": -6.15, "lowest_empty": -1.46}, "clean_slab_on_the_mesh": {"highest_filled": -5.03, "lowest_empty": -4.17}, "with_the_adsorbate_on_the_mesh": {"highest_filled": -4.1, "lowest_empty": -3.18, "shares_of_those_on_the_adsorbate": [0.01, 0.01]}}, "HSE06": {"free_adsorbate": {"highest_filled": -6.95}, "clean_slab_on_the_mesh": {"highest_filled": -5.62, "lowest_empty": -3.61}, "with_the_adsorbate_on_the_mesh": {"highest_filled": -4.8, "lowest_empty": -2.72, "shares_of_those_on_the_adsorbate": [0.01, 0.01]}}}, "runs_below": "They are those on the slab with its adsorbate, and any that ran out of memory. The references' had like inputs, and are left out with their warnings. The first steps were stopped after six on purpose, which the DFT code can call a failure.", "run_times": ["relaxations with a learned potential, and not DFT, 2 runs (141 atoms): 40 to 60 s each on one shared H100.", "search for poses with the learned potential PET-MAD-S 1.6.0 and D3, 2 runs (141 atoms): 1,909 to 2,966 s each on 16 vCPUs (AMD EPYC, Intel Xeon).", "r²SCAN+rVV10 first steps from several poses in the DFT code, 6 runs (141 atoms): 645 to 1,296 s each on 8 vCPUs (AMD EPYC, Intel Xeon).", "r²SCAN+rVV10 relaxation, 7 runs (141 atoms): 140 to 2,016 s each on 8 vCPUs (AMD EPYC, Intel Xeon).", "run in the DFT code that needed more memory, 6 runs: 250 to 997 s each on 8 vCPUs (AMD EPYC, Intel Xeon).", "r²SCAN+rVV10 single point, 4 runs (141 atoms): 168 to 329 s each on 16 vCPUs (AMD EPYC, Intel Xeon).", "rev-vdW-DF2 and RPBE single points (141 atoms): 90 s on 8 vCPUs (AMD EPYC).", "HSE06 single point (141 atoms): 907 s on 8 vCPUs (AMD EPYC).", "ωB97M-V single point (141 atoms): 1,837 s on 16 vCPUs (Intel Xeon)."]}